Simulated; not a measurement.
{"film": "amorphous Si₂N₂O", "gas": "CH₃OH", "bond": "Si–O", "reaction": "Si–O + CH₃OH → Si–OCH₃ + H–O", "method": "Plane-wave PAW DFT in VASP 6.6.1, at Γ, in fixed periodic cells with one molecule and no spin. The learned potential PET-MAD, with D3(BJ), proposed paths from each bond's roomiest sides, chose the bonds that DFT repeats, and chose the optimiser's steps. r²SCAN+rVV10 converged every minimum and saddle on its own forces at 400 eV, and relaxed down both sides of each saddle. Vibrations, and the energies that an outcome or a doubt quotes, are also at those settings. The other energies are single points at those structures, at 600 eV and with harder PAW datasets for most non-metals, in r²SCAN+rVV10, r²SCAN, rev-vdW-DF2 and PBE0-D3(BJ), of which the last three may prefer other structures. The top and the products were also tried as a triplet and with opposed spins, in r²SCAN+rVV10.", "cells": "The film is modelled by 6 periodic cells, with no surface, which were chosen from 32 for a low energy, a wide gap and few dangling bonds. First the learned potential PET-MAD-S 1.6 quenched 1 from the melt at a median of about 60 K/ps, with springs to keep hot anions from pairing; learned NEP potentials quenched 5 from the melt at a median of about 4 K/ps and a chosen density, with springs against gas molecules, and the learned PET-MAD-S 1.6 annealed those. r²SCAN, in an earlier build of our DFT code, then aged each by keeping whichever of over 100 local disturbances lowered it, and r²SCAN+rVV10 relaxed it to zero stress. This record uses 3 of them, with their atoms relaxed again in VASP.", "atoms_in_a_cell": {"N": 44, "O": 22, "Si": 44}, "check_against_measurements": "These reactions missed our check against the literature, which is thin, and covers only H₂O and H₂ at Si–O, Ge–O, Si–Si and Si–N. With zero-point energies, r²SCAN+rVV10's lowest energies of reaction were 0.5 to 1.6 eV under four measured enthalpies, in silica, a sodium silicate and amorphous silicon, with one sign right. That mean error of 1.1 eV, or 530% of their size, misses both our first mark of 35% and the looser 0.3 eV that replaced it. Looking afterwards, we found each measured value between our lowest and typical ones, so these quickly made cells' most strained bonds are probably weaker than those that such measurements see. Only two of three measured orders were right, as H₂ came out harder to free from silicon than from its nitride. Two barriers met their mark of 25% on average, which says little: H₂'s release from silicon was 36% too high, and SiO₂'s typical barrier for H₂O matched a value that a model only extrapolates from the growth of cracks.", "known_errors": "In 14 such reactions of small molecules, all four functionals put the top too low against CCSD(T), by 0.16 to 0.23 eV on average (12 to 18%). So their agreement doesn't bound the error, and a rate may be 10³ to 10⁴ times too high at 25 °C, though tunnelling would raise the true one. Their energies of reaction were 0.03 to 0.05 eV off (4 to 8%). At 26 bonds in films, none of them a sulphide or selenide, our second DFT code agreed in r²SCAN+rVV10 to about 0.01 eV (1 to 2%). So did a 2×2×2 mesh, but for In₂O₃ and silicon's Si–Si, where it was 0.05 to 0.08 eV higher (3 to 13%). The search can miss the molecule's lowest pose near a bond, which leaves a barrier too low. The rest is by the learned potential. In a cell twice as wide, tops moved by 0.05 eV on average (3%) and products by 0.08 eV (13%), mostly down. The choice of random bonds leaves a typical value unsure by about 0.2 eV (11% of a top, and 27% of an energy of reaction), and a lowest value depends on these cells' few most strained bonds. In eight cases of silicon's compounds with no metal, a search with twice the effort moved no lowest or median top or energy of reaction by over 0.07 eV (7% of their mean size).", "definitions": "The molecule H–Y splits across one of the film's bonds M–X, to give M–Y and X–H. Here M is Si, X is O, and Y is the molecule's O. Energies over the free gas include the strain of making room in a cell of fixed volume, which a surface would spare, and which can outweigh the bonds' own energies in a dense film or for a large molecule. The molecule reacts alone, inside the film. A second molecule, a surface, a charge or a radical can lower the barrier greatly. Other reactions, as where H goes to an atom that isn't bonded to M, weren't searched, and may be easier or end lower. These products too may lie lower once they have moved further apart. The top is the path's highest saddle, and the barrier counts from the lowest minimum found before it, which is usually the intact molecule near the bond or bound to M. Its way through the film to that minimum isn't included, and may be the slower step. The potential also proposed other forms of the molecule and of the products near the path's two ends, and the ways between those and the path weren't followed. The energy of reaction is that of the products' lowest form found. Where the film relaxed lower once the gas was taken away, energies count from that. Rates are for one bond, by harmonic transition-state theory, with no tunnelling or back reaction. Only the molecule, M, X and X's own H vibrate, none more softly than 60 cm⁻¹. A prefactor goes with the barrier as given, and so holds the zero-point term. The rate at 1 bar is the rate once there times the chance that a molecule is there, in equilibrium with an ideal gas, and free energies have each gas at 1 bar. The film needn't last at these temperatures.", "search": "The cells have 133 such bonds. The potential searched 24 at random, and 24 more whose tops or products were their cell's lowest in a quicker look at the rest. At the random ones it found a saddle at 19, the molecule splitting at another bond first at 2, products that didn't last at 2 and other bonds reacting too or instead at 1. Those counts aren't DFT's.", "summary_eV": {"the lowest top over the free gas": {"r²SCAN+rVV10": -0.12, "r²SCAN": 0.39, "rev-vdW-DF2": 0.05, "PBE0-D3(BJ)": -0.08, "note": "M and X stay bonded."}, "the barrier at the bond with the lowest top": {"r²SCAN+rVV10": 0.58, "r²SCAN": 0.58, "rev-vdW-DF2": 0.56, "PBE0-D3(BJ)": 0.57, "note": "M and X stay bonded."}, "the lowest energy of reaction": {"r²SCAN+rVV10": -0.69, "r²SCAN": -0.18, "rev-vdW-DF2": -0.48, "PBE0-D3(BJ)": -0.67, "note": "M and X stay bonded."}, "a typical top over the free gas": {"r²SCAN+rVV10": 3.39, "r²SCAN": 3.91, "rev-vdW-DF2": 3.51, "PBE0-D3(BJ)": 3.28, "note": "It's over 3 bonds. M and X stay bonded at 3 of them. A doubt at one of them: The path's own end is only 0.18 eV under its top, so the way on to the products' lowest form may pass higher."}, "a typical barrier": {"r²SCAN+rVV10": 2.26, "r²SCAN": 2.27, "rev-vdW-DF2": 2.13, "PBE0-D3(BJ)": 2.29, "note": "It's over 3 bonds. M and X stay bonded at 3 of them. A doubt at one of them: The path's own end is only 0.18 eV under its top, so the way on to the products' lowest form may pass higher."}, "a typical energy of reaction": {"r²SCAN+rVV10": 2.22, "r²SCAN": 2.74, "rev-vdW-DF2": 2.34, "PBE0-D3(BJ)": 2.1, "note": "It's over 3 bonds. M and X stay bonded at 3 of them."}}, "methods_agree_on": {"the sign of the lowest energy of reaction": true, "the sign of a typical energy of reaction": true, "the order of the bonds' tops": true, "the order of their energies of reaction": true}, "bonds": [{"cell": 1, "atoms_M_and_X": [74, 60], "chosen_for": "a low top", "outcome": "The path has one saddle. M and X stay bonded in the products.", "over_the_free_gas_and_the_bare_film_eV": {"before the top": {"r²SCAN+rVV10": -0.7, "r²SCAN": -0.18, "rev-vdW-DF2": -0.51, "PBE0-D3(BJ)": -0.65}, "top": {"r²SCAN+rVV10": -0.12, "r²SCAN": 0.39, "rev-vdW-DF2": 0.05, "PBE0-D3(BJ)": -0.08}, "products": {"r²SCAN+rVV10": -0.56, "r²SCAN": -0.05, "rev-vdW-DF2": -0.36, "PBE0-D3(BJ)": -0.54}}, "barrier_eV": {"r²SCAN+rVV10": 0.58, "r²SCAN": 0.58, "rev-vdW-DF2": 0.56, "PBE0-D3(BJ)": 0.57}, "r²SCAN+rVV10": {"zero-point_energies_to_add_eV": {"before the top": 0.13, "top": -0.02, "products": 0.11}, "top's_imaginary_wavenumber_with_the_rest_of_the_film_held_per_cm": 1082, "bare_film": {"M's_neighbours_Å": "O 1.62, O 1.63, O 1.63, N 1.75", "X's_neighbours_Å": "Si 1.63, Si 1.65", "angles_at_X_from_M_degrees": [122], "distances_Å": {"M–X": 1.63}, "Bader_charges": {"M": 3.19, "X": -1.63}, "gap_at_Γ_eV": {"r²SCAN+rVV10": 4.11, "PBE0-D3(BJ)": 5.91}}, "before the top": {"distances_Å": {"M–X": 1.7, "M–Y": 1.8, "Y–H": 0.98, "X–H": 2.07}, "Bader_charges": {"M": 3.22, "X": -1.62, "Y": -1.32, "H": 0.68}, "Y's_neighbours_Å": "H 0.98, C 1.46, Si 1.80", "gap_at_Γ_eV": {"r²SCAN+rVV10": 4.18, "PBE0-D3(BJ)": 5.97}}, "top": {"distances_Å": {"M–X": 1.85, "M–Y": 1.71, "Y–H": 1.2, "X–H": 1.23}, "Bader_charges": {"M": 3.22, "X": -1.55, "Y": -1.37, "H": 0.66}, "gap_at_Γ_eV": {"r²SCAN+rVV10": 4.18, "PBE0-D3(BJ)": 5.97}}, "products": {"distances_Å": {"M–X": 1.96, "M–Y": 1.64, "Y–H": 2.01, "X–H": 0.99}, "Bader_charges": {"M": 3.21, "X": -1.51, "Y": -1.41, "H": 0.68}, "Y's_neighbours_Å": "C 1.42, Si 1.64", "gap_at_Γ_eV": {"r²SCAN+rVV10": 4.14, "PBE0-D3(BJ)": 5.92}}, "atoms_about_M_at_the_top_Å": "Si(M) 0.00 0.00 0.00; O -1.09 -0.36 1.18; O -1.04 -0.25 -1.26; O(Y) 1.03 -1.27 -0.51; N 0.40 1.66 -0.55; O(X) 1.38 -0.09 1.23; H(H) 1.69 -1.00 0.45; Si 1.28 1.30 -2.02; Si -2.33 0.70 1.31; C 0.99 -2.19 -1.62; Si -2.59 -0.63 -1.24; H -0.03 -2.52 -1.75; Si 1.28 -0.29 2.84; H 1.36 -1.70 -2.52; N 2.78 0.54 -1.76; N -0.02 0.63 3.48; H 1.62 -3.03 -1.34; O 3.71 -1.46 0.18; N 1.10 -1.89 3.51; Si 3.91 -0.66 -1.20; N 2.94 -0.21 3.39", "rates": {"25 °C": {"log10_prefactor_per_s": 15.2, "log10_rate_once_there_per_s": 5.4, "log10_rate_at_1_bar_per_s": 5.2, "its_range_over_the_methods": [-3.1, 5.2], "free_energy_of_reaction_eV": 0.1}, "400 °C": {"log10_prefactor_per_s": 14.1, "log10_rate_once_there_per_s": 9.7, "log10_rate_at_1_bar_per_s": 4.4, "its_range_over_the_methods": [0.5, 4.4], "free_energy_of_reaction_eV": 0.82}, "900 °C": {"log10_prefactor_per_s": 13.8, "log10_rate_once_there_per_s": 11.3, "log10_rate_at_1_bar_per_s": 4.2, "its_range_over_the_methods": [2.0, 4.2], "free_energy_of_reaction_eV": 1.74}}}}, {"cell": 1, "atoms_M_and_X": [74, 63], "chosen_for": "a low top and low products", "outcome": "The path has one saddle. The barrier counts from another minimum of the molecule's, which lies 0.78 eV under the path's start. M and X stay bonded in the products.", "over_the_free_gas_and_the_bare_film_eV": {"before the top": {"r²SCAN+rVV10": -0.7, "r²SCAN": -0.18, "rev-vdW-DF2": -0.51, "PBE0-D3(BJ)": -0.65}, "top": {"r²SCAN+rVV10": 0.32, "r²SCAN": 0.83, "rev-vdW-DF2": 0.48, "PBE0-D3(BJ)": 0.3}, "products": {"r²SCAN+rVV10": -0.69, "r²SCAN": -0.18, "rev-vdW-DF2": -0.48, "PBE0-D3(BJ)": -0.67}}, "barrier_eV": {"r²SCAN+rVV10": 1.03, "r²SCAN": 1.02, "rev-vdW-DF2": 1.0, "PBE0-D3(BJ)": 0.95}, "r²SCAN+rVV10": {"zero-point_energies_to_add_eV": {"before the top": 0.13, "top": 0.02, "products": 0.11}, "top's_imaginary_wavenumber_with_the_rest_of_the_film_held_per_cm": 731, "bare_film": {"M's_neighbours_Å": "O 1.62, O 1.63, O 1.63, N 1.75", "X's_neighbours_Å": "Si 1.63, Si 1.67", "angles_at_X_from_M_degrees": [120], "distances_Å": {"M–X": 1.63}, "Bader_charges": {"M": 3.19, "X": -1.62}, "gap_at_Γ_eV": {"r²SCAN+rVV10": 4.11, "PBE0-D3(BJ)": 5.91}}, "before the top": {"distances_Å": {"M–X": 1.68, "M–Y": 1.81, "Y–H": 0.98, "X–H": 3.3}, "Bader_charges": {"M": 3.22, "X": -1.63, "Y": -1.33, "H": 0.68}, "Y's_neighbours_Å": "H 0.98, C 1.46, Si 1.81", "gap_at_Γ_eV": {"r²SCAN+rVV10": 4.18, "PBE0-D3(BJ)": 5.97}}, "top": {"distances_Å": {"M–X": 1.87, "M–Y": 1.74, "Y–H": 1.14, "X–H": 1.26}, "Bader_charges": {"M": 3.21, "X": -1.57, "Y": -1.37, "H": 0.65}, "gap_at_Γ_eV": {"r²SCAN+rVV10": 4.22, "PBE0-D3(BJ)": 6.02}}, "products": {"distances_Å": {"M–X": 1.92, "M–Y": 1.64, "Y–H": 2.53, "X–H": 0.99}, "Bader_charges": {"M": 3.22, "X": -1.56, "Y": -1.4, "H": 0.67}, "Y's_neighbours_Å": "C 1.42, Si 1.64", "gap_at_Γ_eV": {"r²SCAN+rVV10": 4.24, "PBE0-D3(BJ)": 6.02}}, "atoms_about_M_at_the_top_Å": "Si(M) 0.00 0.00 0.00; O -1.21 -0.44 1.03; O 1.25 -0.24 1.07; O(Y) 0.60 -1.15 -1.16; N 0.35 1.63 -0.63; O(X) -1.25 -0.11 -1.39; H(H) -0.37 -0.94 -1.73; Si 1.20 1.25 -2.13; Si -2.43 0.64 1.20; Si 1.20 -0.37 2.67; C 1.23 -2.43 -1.15; N -1.80 2.20 0.94; H 1.56 -2.64 -0.14; Si -2.77 -0.64 -1.34; N 2.71 0.50 -1.88; O 0.43 0.42 -3.31; H 0.50 -3.15 -1.47; N -3.53 0.26 -0.08; H 2.06 -2.40 -1.86; N -2.70 -2.34 -1.29; N -1.62 2.13 -3.33; N -3.33 -0.08 -2.89", "rates": {"25 °C": {"log10_prefactor_per_s": 14.6, "log10_rate_once_there_per_s": -2.8, "log10_rate_at_1_bar_per_s": -3.0, "its_range_over_the_methods": [-11.2, -2.3], "free_energy_of_reaction_eV": -0.02}, "400 °C": {"log10_prefactor_per_s": 13.7, "log10_rate_once_there_per_s": 6.0, "log10_rate_at_1_bar_per_s": 0.6, "its_range_over_the_methods": [-3.2, 0.8], "free_energy_of_reaction_eV": 0.73}, "900 °C": {"log10_prefactor_per_s": 13.5, "log10_rate_once_there_per_s": 9.0, "log10_rate_at_1_bar_per_s": 1.9, "its_range_over_the_methods": [-0.3, 2.0], "free_energy_of_reaction_eV": 1.67}}}}, {"cell": 2, "atoms_M_and_X": [79, 52], "chosen_for": "being typical", "outcome": "The path has one saddle. The molecule rests on another atom than M, and the barrier includes its move from there, where it may split more easily. M and X stay bonded in the products.", "over_the_free_gas_and_the_bare_film_eV": {"before the top": {"r²SCAN+rVV10": 0.43, "r²SCAN": 0.95, "rev-vdW-DF2": 0.65, "PBE0-D3(BJ)": 0.4}, "top": {"r²SCAN+rVV10": 3.33, "r²SCAN": 3.86, "rev-vdW-DF2": 3.34, "PBE0-D3(BJ)": 3.33}, "products": {"r²SCAN+rVV10": 1.98, "r²SCAN": 2.52, "rev-vdW-DF2": 1.97, "PBE0-D3(BJ)": 1.95}}, "barrier_eV": {"r²SCAN+rVV10": 2.89, "r²SCAN": 2.91, "rev-vdW-DF2": 2.69, "PBE0-D3(BJ)": 2.94}, "r²SCAN+rVV10": {"zero-point_energies_to_add_eV": {"before the top": 0.17, "top": 0.05, "products": 0.12}, "top's_imaginary_wavenumber_with_the_rest_of_the_film_held_per_cm": 682, "bare_film": {"M's_neighbours_Å": "O 1.64, N 1.70, N 1.75, N 1.79", "X's_neighbours_Å": "Si 1.63, Si 1.64", "angles_at_X_from_M_degrees": [128], "distances_Å": {"M–X": 1.64}, "Bader_charges": {"M": 3.13, "X": -1.64}, "gap_at_Γ_eV": {"r²SCAN+rVV10": 3.6, "PBE0-D3(BJ)": 5.38}}, "before the top": {"distances_Å": {"M–X": 1.65, "M–Y": 3.33, "Y–H": 0.98, "X–H": 1.61}, "Bader_charges": {"M": 3.13, "X": -1.64, "Y": -1.3, "H": 0.66}, "Y's_neighbours_Å": "H 0.98, C 1.43, Si 1.92", "other_bonds_changed": {"made": {"Si–O(Y)": 1}}, "gap_at_Γ_eV": {"r²SCAN+rVV10": 3.52, "PBE0-D3(BJ)": 5.29}}, "top": {"distances_Å": {"M–X": 1.88, "M–Y": 1.89, "Y–H": 1.45, "X–H": 1.03}, "Bader_charges": {"M": 3.09, "X": -1.53, "Y": -1.34, "H": 0.64}, "gap_at_Γ_eV": {"r²SCAN+rVV10": 3.45, "PBE0-D3(BJ)": 5.22}}, "products": {"distances_Å": {"M–X": 1.84, "M–Y": 1.82, "Y–H": 3.08, "X–H": 0.97}, "Bader_charges": {"M": 3.13, "X": -1.52, "Y": -1.4, "H": 0.65}, "Y's_neighbours_Å": "C 1.46, Si 1.82, Si 1.87", "other_bonds_changed": {"made": {"Si–O(Y)": 1}}, "gap_at_Γ_eV": {"r²SCAN+rVV10": 3.63, "PBE0-D3(BJ)": 5.41}}, "atoms_about_M_at_the_top_Å": "Si(M) 0.00 0.00 0.00; N 0.61 1.27 -0.97; N 1.09 -0.25 1.45; N -1.39 1.13 0.48; O(X) 0.80 -1.54 -0.72; O(Y) -1.27 -0.86 -1.09; H(H) 0.02 -1.48 -1.38; Si -0.77 2.28 -0.86; C -1.34 -0.54 -2.49; Si -2.50 0.29 1.50; Si 0.33 -3.04 -0.04; O -0.28 -2.70 1.44; H -1.56 0.51 -2.64; H -0.40 -0.77 -3.00; N -3.36 -0.98 0.68; H -2.14 -1.12 -2.93; O -3.60 0.54 -1.55; N -0.71 -3.95 -1.02; N 1.85 -3.75 -0.19; Si -4.18 -0.75 -0.79", "rates": {"25 °C": {"log10_prefactor_per_s": 15.0, "log10_rate_once_there_per_s": -34.0, "log10_rate_at_1_bar_per_s": -54.1, "its_range_over_the_methods": [-63.0, -54.1], "free_energy_of_reaction_eV": 2.68}, "400 °C": {"log10_prefactor_per_s": 14.2, "log10_rate_once_there_per_s": -7.5, "log10_rate_at_1_bar_per_s": -22.3, "its_range_over_the_methods": [-26.3, -22.3], "free_energy_of_reaction_eV": 3.46}, "900 °C": {"log10_prefactor_per_s": 14.0, "log10_rate_once_there_per_s": 1.5, "log10_rate_at_1_bar_per_s": -11.3, "its_range_over_the_methods": [-13.6, -11.3], "free_energy_of_reaction_eV": 4.44}}}}, {"cell": 3, "atoms_M_and_X": [71, 51], "chosen_for": "being typical", "outcome": "The path has one saddle. The barrier counts from another minimum of the molecule's, which lies 0.28 eV under the path's start. The molecule rests on another atom than M, and the barrier includes its move from there, where it may split more easily. The products' lowest form is 0.57 eV under the path's own end. M and X stay bonded in the products.", "over_the_free_gas_and_the_bare_film_eV": {"before the top": {"r²SCAN+rVV10": 1.48, "r²SCAN": 1.99, "rev-vdW-DF2": 1.74, "PBE0-D3(BJ)": 1.29}, "top": {"r²SCAN+rVV10": 3.27, "r²SCAN": 3.81, "rev-vdW-DF2": 3.38, "PBE0-D3(BJ)": 3.16}, "products": {"r²SCAN+rVV10": 2.55, "r²SCAN": 3.08, "rev-vdW-DF2": 2.69, "PBE0-D3(BJ)": 2.4}}, "barrier_eV": {"r²SCAN+rVV10": 1.8, "r²SCAN": 1.82, "rev-vdW-DF2": 1.64, "PBE0-D3(BJ)": 1.87}, "r²SCAN+rVV10": {"zero-point_energies_to_add_eV": {"before the top": 0.17, "top": 0.05, "products": 0.13}, "top's_imaginary_wavenumber_with_the_rest_of_the_film_held_per_cm": 404, "bare_film": {"M's_neighbours_Å": "O 1.64, N 1.69, N 1.72, N 1.75", "X's_neighbours_Å": "Si 1.61, Si 1.64", "angles_at_X_from_M_degrees": [114], "distances_Å": {"M–X": 1.64}, "Bader_charges": {"M": 3.15, "X": -1.63}, "gap_at_Γ_eV": {"r²SCAN+rVV10": 3.21, "PBE0-D3(BJ)": 4.96}}, "before the top": {"distances_Å": {"M–X": 1.62, "M–Y": 3.08, "Y–H": 1.0, "X–H": 2.96}, "Bader_charges": {"M": 3.15, "X": -1.63, "Y": -1.35, "H": 0.66}, "Y's_neighbours_Å": "H 1.00, C 1.42, Si 1.92", "other_bonds_changed": {"made": {"Si–O(Y)": 1}}, "gap_at_Γ_eV": {"r²SCAN+rVV10": 3.31, "PBE0-D3(BJ)": 5.05}}, "top": {"distances_Å": {"M–X": 2.04, "M–Y": 1.8, "Y–H": 1.37, "X–H": 1.06}, "Bader_charges": {"M": 3.11, "X": -1.54, "Y": -1.33, "H": 0.66}, "gap_at_Γ_eV": {"r²SCAN+rVV10": 3.32, "PBE0-D3(BJ)": 5.06}}, "products": {"distances_Å": {"M–X": 1.82, "M–Y": 2.0, "Y–H": 3.19, "X–H": 1.03}, "Bader_charges": {"M": 3.13, "X": -1.57, "Y": -1.42, "H": 0.69}, "Y's_neighbours_Å": "C 1.40, Si 1.76, Si 2.00", "other_bonds_changed": {"made": {"Si–O(Y)": 1}}, "gap_at_Γ_eV": {"r²SCAN+rVV10": 3.33, "PBE0-D3(BJ)": 5.08}}, "atoms_about_M_at_the_top_Å": "Si(M) 0.00 0.00 0.00; N 0.84 -0.59 -1.36; N -1.29 0.55 -1.05; O(Y) -0.88 -1.50 0.45; N 0.75 1.57 0.47; O(X) 0.10 -0.33 2.01; H(H) -0.61 -1.07 1.73; Si -0.49 -0.14 -2.36; H 1.01 -2.35 0.09; C -0.03 -2.63 0.27; Si -0.46 2.54 1.24; Si -2.69 0.94 -0.28; O 2.53 -0.87 1.10; N -2.02 1.71 1.19; Si 1.53 -0.91 2.44; H -0.39 -3.15 -0.60; H -0.07 -3.27 1.14; O -3.59 -0.38 0.11; O -2.75 -2.72 -0.94; O 2.39 0.24 3.19; O -1.14 0.83 3.78; N 1.53 -2.45 3.13; N -1.96 -1.95 3.41; Si -2.32 -0.34 3.97; O -1.96 -4.10 1.25", "rates": {"25 °C": {"log10_prefactor_per_s": 15.1, "log10_rate_once_there_per_s": -15.2, "log10_rate_at_1_bar_per_s": -53.0, "its_range_over_the_methods": [-62.1, -51.1], "free_energy_of_reaction_eV": 3.27}, "400 °C": {"log10_prefactor_per_s": 14.3, "log10_rate_once_there_per_s": 0.8, "log10_rate_at_1_bar_per_s": -21.8, "its_range_over_the_methods": [-25.8, -21.0], "free_energy_of_reaction_eV": 4.07}, "900 °C": {"log10_prefactor_per_s": 14.1, "log10_rate_once_there_per_s": 6.4, "log10_rate_at_1_bar_per_s": -11.1, "its_range_over_the_methods": [-13.4, -10.6], "free_energy_of_reaction_eV": 5.1}}}, "doubts": ["Some of these results are doubtful; see the notes after them."], "notes_on_the_results": {"doubts": ["The path's own end is only 0.18 eV under its top, so the way on to the products' lowest form may pass higher."]}}, {"cell": 3, "atoms_M_and_X": [92, 51], "chosen_for": "being typical", "outcome": "The path has one saddle. M and X stay bonded in the products.", "over_the_free_gas_and_the_bare_film_eV": {"before the top": {"r²SCAN+rVV10": 1.48, "r²SCAN": 1.99, "rev-vdW-DF2": 1.74, "PBE0-D3(BJ)": 1.29}, "top": {"r²SCAN+rVV10": 3.57, "r²SCAN": 4.06, "rev-vdW-DF2": 3.8, "PBE0-D3(BJ)": 3.36}, "products": {"r²SCAN+rVV10": 2.12, "r²SCAN": 2.64, "rev-vdW-DF2": 2.34, "PBE0-D3(BJ)": 1.95}}, "barrier_eV": {"r²SCAN+rVV10": 2.09, "r²SCAN": 2.07, "rev-vdW-DF2": 2.06, "PBE0-D3(BJ)": 2.07}, "r²SCAN+rVV10": {"zero-point_energies_to_add_eV": {"before the top": 0.17, "top": 0.07, "products": 0.13}, "top's_imaginary_wavenumber_with_the_rest_of_the_film_held_per_cm": 826, "bare_film": {"M's_neighbours_Å": "O 1.61, O 1.66, O 1.68, N 1.70", "X's_neighbours_Å": "Si 1.61, Si 1.64", "angles_at_X_from_M_degrees": [114], "distances_Å": {"M–X": 1.61}, "Bader_charges": {"M": 3.18, "X": -1.63}, "gap_at_Γ_eV": {"r²SCAN+rVV10": 3.21, "PBE0-D3(BJ)": 4.96}}, "before the top": {"distances_Å": {"M–X": 1.63, "M–Y": 1.92, "Y–H": 1.0, "X–H": 2.95}, "Bader_charges": {"M": 3.21, "X": -1.63, "Y": -1.34, "H": 0.66}, "Y's_neighbours_Å": "H 1.00, C 1.42, Si 1.92", "gap_at_Γ_eV": {"r²SCAN+rVV10": 3.31, "PBE0-D3(BJ)": 5.05}}, "top": {"distances_Å": {"M–X": 1.76, "M–Y": 1.81, "Y–H": 1.36, "X–H": 1.11}, "Bader_charges": {"M": 3.2, "X": -1.55, "Y": -1.32, "H": 0.63}, "gap_at_Γ_eV": {"r²SCAN+rVV10": 3.35, "PBE0-D3(BJ)": 5.1}}, "products": {"distances_Å": {"M–X": 1.76, "M–Y": 1.69, "Y–H": 3.39, "X–H": 1.03}, "Bader_charges": {"M": 3.21, "X": -1.57, "Y": -1.39, "H": 0.69}, "Y's_neighbours_Å": "C 1.39, Si 1.69", "gap_at_Γ_eV": {"r²SCAN+rVV10": 3.38, "PBE0-D3(BJ)": 5.13}}, "atoms_about_M_at_the_top_Å": "Si(M) 0.00 0.00 0.00; O 1.25 0.42 -1.06; O 0.50 1.32 0.95; N 0.06 -1.21 1.23; O(X) -1.48 0.64 -0.72; O(Y) -0.43 -1.30 -1.17; H(H) -1.29 -0.26 -1.35; Si 1.91 1.38 0.10; H -2.29 -1.26 -0.30; C -1.65 -1.95 -0.84; Si 1.20 -2.37 0.65; Si -1.30 1.62 -2.07; Si -0.21 -0.79 2.87; H -1.51 -2.79 -0.16; N -0.63 0.70 -3.30; N -0.69 3.06 -1.44; H -2.13 -2.19 -1.77; N 0.42 -3.76 -0.13; N 1.50 -1.26 -3.25; N -2.76 1.76 -2.92; N -0.54 -3.40 -3.01", "rates": {"25 °C": {"log10_prefactor_per_s": 14.3, "log10_rate_once_there_per_s": -21.0, "log10_rate_at_1_bar_per_s": -58.6, "its_range_over_the_methods": [-67.0, -55.2], "free_energy_of_reaction_eV": 2.83}, "400 °C": {"log10_prefactor_per_s": 13.6, "log10_rate_once_there_per_s": -2.0, "log10_rate_at_1_bar_per_s": -24.6, "its_range_over_the_methods": [-28.3, -23.1], "free_energy_of_reaction_eV": 3.62}, "900 °C": {"log10_prefactor_per_s": 13.4, "log10_rate_once_there_per_s": 4.5, "log10_rate_at_1_bar_per_s": -12.8, "its_range_over_the_methods": [-15.0, -12.0], "free_energy_of_reaction_eV": 4.63}}}}], "run_times": ["r²SCAN+rVV10 relaxation of the film alone, in VASP, 3 runs (110 atoms): 224 to 251 s each on 16 vCPUs (AMD EPYC, Intel Xeon).", "a search for the reaction's paths with the learned potential PET-MAD and D3(BJ), 3 runs (116 atoms): 5,562 to 8,597 s each on 8 vCPUs (AMD EPYC).", "r²SCAN+rVV10 search for the saddle and its two sides, in VASP, with the learned potential PET-MAD choosing the steps, 5 runs (116 atoms): 718 to 1,660 s each on 16 vCPUs (AMD EPYC, Intel Xeon).", "r²SCAN+rVV10 relaxation of the products, in VASP, with the learned potential PET-MAD choosing the steps, 5 runs (116 atoms): 129 to 202 s each on 16 vCPUs (AMD EPYC, Intel Xeon).", "single points in r²SCAN+rVV10, then rev-vdW-DF2, then r²SCAN, then PBE0-D3(BJ), in VASP, 19 runs (6 to 116 atoms): 226 to 1,792 s each on 16 vCPUs (AMD EPYC, Intel Xeon).", "r²SCAN+rVV10 vibrations of the reacting atoms, by finite differences, in VASP, 20 runs (110 to 116 atoms): 441 to 3,352 s each on 16 vCPUs (AMD EPYC, Intel Xeon).", "r²SCAN+rVV10 single points with no spin, opposed spins and as a triplet, in VASP, 10 runs (116 atoms): 424 to 1,519 s each on 16 vCPUs (AMD EPYC, Intel Xeon).", "r²SCAN+rVV10 relaxation of the film once the gas is taken out, in VASP, with the learned potential PET-MAD choosing the steps, 5 runs (110 atoms): 231 to 274 s each on 16 vCPUs (AMD EPYC, Intel Xeon).", "r²SCAN+rVV10 relaxation and vibrations of the free gas, in VASP (6 atoms): 964 s on 16 vCPUs (AMD EPYC)."]}